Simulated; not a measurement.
{"formula": "Ba3SeS2", "space_group": "Immm", "property": "orbital make-up of the electronic states", "method": {"name": "r²SCAN+rVV10, with Löwdin's projections of the states", "program": "our DFT code", "known_error": "In our tests on 61 crystals, our DFT code and VASP agreed within 0.05 eV on a centre and 1 point on a share nine times in ten, but another choice of orbitals often changes a share by 10 to 60% of itself, and typically moves a centre by 0.1 eV, or by 0.3 for an early metal's d and 0.7 for a metal's p."}, "notes": ["Our DFT code projects the states on free atoms' orbitals, made orthogonal by Löwdin's method, and our own script averages over energy, so counts and shares are approximate.", "A shell's centre is the mean energy of the middle 80% of its filled states, over all its element's atoms, and its marks are the means around their 10% and 90% points. Its count includes its share of the bonds, so a formally empty shell has one too.", "Energies are from the valence-band top, and states are counted down to −17 eV. A shell may have gaps between its marks, so its centre is a mean and needn't be a level. Weight in a distant band can pull a mark far out, and the centre too.", "The shares of the highest filled and the lowest empty state are means over any states that are degenerate with them. Those within 0.3 eV can differ, since a flatter band nearby can outweigh that state.", "The rest of the states lies in shells that aren't named, such as most elements' outer s, or in no orbital, as between the atoms. Most metals' empty p shells aren't projected on, so their neighbours' counts and shares take in part of that weight.", "The empty d shell of Ba is projected on for the shares, and not for the counts.", "The d shell of Ba is wide enough to take in part of the neighbours' states, so its weight in the filled states can be too high.", "These states are calculated without spin–orbit coupling, which would split Ba 5p and Se 4p.", "The remaining notes are on the crystal's structure and ground state.", "The gap in r²SCAN+rVV10 is typically 20 to 30% too narrow, by our tests."], "structure": {"cell": {"a": 4.568, "b": 6.471, "c": 13.714}, "sites": [["Ba", "2a", 0, 0, 0], ["Ba", "4i", 0, 0, 0.328], ["Se", "2d", 0.5, 0, 0.5], ["S", "4j", 0.5, 0, 0.166]], "relaxed_in": "r²SCAN+rVV10", "starting_structure": "a calculated one from the Alexandria database"}, "values": {"filled_shells": {"Ba 5p": {"electrons_per_atom": 6.0, "centre_eV": -11.7, "lower_mark_eV": -12.3, "upper_mark_eV": -10.7}, "Se 4p": {"electrons_per_atom": 5.5, "centre_eV": -0.72, "lower_mark_eV": -1.5, "upper_mark_eV": -0.2}, "S 3p": {"electrons_per_atom": 5.5, "centre_eV": -0.86, "lower_mark_eV": -1.5, "upper_mark_eV": -0.4}}, "shares_within_0.3_eV_of_the_valence_band_top_percent": {"Se 4p": 51, "S 3p": 38, "Ba 5d": 7, "the rest": 4}, "shares_within_0.3_eV_of_the_conduction_band_bottom_percent": {"Ba 5d": 96, "S 3p": 1, "Se 4p": 1, "the rest": 2}, "shares_of_the_highest_filled_state_percent": {"Se 4p": 50, "S 3p": 46, "Ba 5d": 1, "the rest": 3}, "shares_of_the_lowest_empty_state_percent": {"Ba 5d": 98, "the rest": 2}}, "ground_state": {"method": "r²SCAN+rVV10", "program": "our DFT code", "energy_above_hull_meV_per_atom": 6, "magnetic_order": "none"}, "notes_on_the_results": {"notes": ["The highest energy at which Ba 5p holds most of the states is −11.48 eV, and the next band begins 0.60 eV above that."]}, "run_times": {"this_property": ["Our DFT code, r²SCAN+rVV10 single point with density of states, 2 runs (6 atoms, 6×6×6 k-mesh, 13×13×13 k-mesh for the density of states): 26 to 33 s each on 16 vCPUs (AMD EPYC).", "Of these, the runs added for the analysis of the shells (methods run: r²SCAN+rVV10) used 6.9 vCPU-minutes.", "Of these, the runs added for the analysis of the band edges (methods run: r²SCAN+rVV10) used 8.8 vCPU-minutes.", "A calculation may also rest on runs that weren't added for it."]}}